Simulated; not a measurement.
{"formula": "FeCo7", "space_group": "Fmmm", "property": "magnetic ground state among collinear orders", "method": {"name": "r²SCAN", "program": "dft", "known_error": "On metals of V to Ni other than oxides and halides in our tests, it told rightly whether a magnet has a net moment or is an antiferromagnet in 82 of 96, made strong magnets' net moments 14% too large on average, and gave moments to 13 of 22 that have no magnetic order. Its competing phases and elements may have used any of our builds. Put on one zero, their energies agreed within 0.13 meV per atom in nine of ten, but about one magnetic run in fifty ended in another state."}, "notes": ["The moments are spins alone, and a site's is that within a sphere whose radius is about 0.4 of its atom's shortest bond.", "A label such as Co1 counts that element's sites, in the structure's order.", "Moments that are too large can reverse the polarisation's sign, as they do in iron.", "r²SCAN puts the magnetic metals Cr, Fe and Co too low in energy beside many of their compounds, so one that has been made can seem unstable, most of all where that element is among its competing phases.", "In our tests r²SCAN made most magnetic metals' net moments too large, a few by over half. A weak moment can be several times too large, and even a large one may not be real."], "caution": "Some of these results are doubtful; see the notes after them.", "values": {"magnetic_order": "ferromagnetic", "kind_of_order_is_decided_in_this_method": true, "net_moment_μB_per_formula_unit": 15.54, "magnetisation_T": 2.07, "site_moments_μB": {"Fe": 2.91, "Co1": 1.94, "Co2": 1.94, "Co3": 1.93}, "spin_polarisation_at_fermi_level_percent": -57, "list_of_orders": [{"order": "parallel spins", "energy_meV_per_magnetic_atom": 0}, {"order": "Co opposed to Fe (spins opposed in none of the Co3–Co3 pairs at 2.46 Å, none of the Co1–Co2 pairs at 2.47 Å, none of the Co2–Co3 pairs at 2.47 Å and all of the Co1–Fe pairs at 2.49 Å)", "energy_meV_per_magnetic_atom": 187}, {"order": "spins opposed in all of the Co3–Co3 pairs at 2.46 Å, none of the Co1–Co2 pairs at 2.47 Å, none of the Co2–Co3 pairs at 2.47 Å and none of the Co1–Fe pairs at 2.49 Å", "energy_meV_per_magnetic_atom": 192}]}, "structure": {"cell": {"a": 4.98, "b": 7.047, "c": 9.985}, "sites": [["Fe", "4a", 0, 0, 0], ["Co", "4b", 0, 0, 0.5], ["Co", "8i", 0, 0, 0.2525], ["Co", "16j", 0.25, 0.25, 0.1266]], "relaxed_in": "r²SCAN", "starting_structure": "a calculated one from the Alexandria database"}, "ground_state": {"method": "r²SCAN", "program": "dft", "energy_above_hull_meV_per_atom": 48}, "notes_on_the_results": {"notes": ["By their coarse meshes of k-points, the list's energies can be several meV off.", "The polarisation is averaged over about 0.1 eV, and is negative since it favours the minority spin.", "This is the lowest state found from 35 collinear starts. The list's distances and energies, per Fe or Co atom, are from rougher runs with fewer k-points, on the structure relaxed from parallel spins. With the two compared states relaxed and with the full k-points, the best other state of this shape lies 185 meV per Fe or Co atom higher. One opposed order ends in a cell of another shape, which differs from this one by a strain of up to 23%, and lies 98 meV per Fe or Co atom above this state. That isn't a coupling of the spins. The list leaves out further states, from +199 up."]}}